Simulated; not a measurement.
{"formula": "ZrTa2P", "space_group": "Cmcm", "property": "relaxed structure and formation energy", "method": {"name": "r²SCAN", "program": "dft", "known_error": "On compounds other than oxides and halides in our tests, it missed measured formation enthalpies by 0.06 eV per atom and volumes by 1.6% on average. Its competing phases and elements may have used any of our builds. Put on one zero, their energies agreed within 0.13 meV per atom in nine of ten, but about one magnetic run in fifty ended in another state."}, "notes": ["A learned potential took the relaxation's first steps, and DFT finished it. No distortion of lower symmetry was looked for, except any that an order of spins or orbitals brings, so the crystal may be unstable against one.", "The values with spin–orbit coupling rest on a further run, with no atom moved. All the others leave it out.", "The hull is built from a list of measured and predicted phases of these elements, in the same method. Most of those were relaxed by a learned potential and then loosely by DFT, which in a few left the potential's cell as it was.", "In our tests the cohesive energies of 22 transition metals missed by 0.4 eV per atom on average, and a compound carries its elements' errors in proportion.", "The states at the Fermi level are averaged over about 0.1 eV.", "The formation energy is relative to ω-Zr (lower in r²SCAN than its usual form), bcc Ta and black P (measured enthalpies usually start from red P or else from white P, which lies higher).", "Our list of phases has no other structure of this formula, so none was compared."], "values": {"formation_energy_eV_per_atom": -0.818, "energy_above_hull_meV_per_atom": 33, "cohesive_energy_eV_per_atom": 7.07, "band_gap_eV": 0.0, "states_at_fermi_level_per_eV_per_atom": 0.41, "unenhanced_sommerfeld_coefficient_mJ_per_K2_per_mol_of_atoms": 0.96, "density_g_per_cm3": 11.51, "volume_Å3_per_atom": 17.46, "magnetic_order": "none", "formation_energy_with_spin_orbit_eV_per_atom": -0.822, "band_gap_with_spin_orbit_eV": 0.0, "states_at_fermi_level_with_spin_orbit_per_eV_per_atom": 0.42, "dimensions_of_bonding": 3, "is_polar": false, "nearest_neighbours_Å": {"Ta–P": 2.54, "Zr–P": 2.76}, "neighbours": {"Zr": "3 P (2 at 2.76 and 1 at 2.85 Å), 10 Ta (4 at 3.03, 4 at 3.17 and 2 at 3.45 Å) and 2 Zr at 3.53 Å", "Ta": "3 P (2 at 2.54 and 1 at 2.64 Å), 6 Ta (4 at 2.82 to 3.13 and 2 at 3.53 Å) and 5 Zr (2 at 3.03, 2 at 3.17 and 1 at 3.45 Å)", "P": "6 Ta (4 at 2.54 and 2 at 2.64 Å) and 3 Zr (2 at 2.76 and 1 at 2.85 Å)"}, "lowest_mixture_of_other_formulas": [{"formula": "ZrTaP", "space_group": "Pnma", "share_of_atoms": 0.75, "formation_energy_eV_per_atom": -1.132, "structure_is_by_analogy": true}, {"formula": "Ta", "space_group": "P-42_1m", "share_of_atoms": 0.25, "formation_energy_eV_per_atom": -0.01, "lies_below_the_elements_reference": true, "structure_is_from": "the Materials Project"}], "energy_above_that_mixture_meV_per_atom": 33}, "structure": {"cell": {"a": 3.531, "b": 9.943, "c": 7.958}, "sites": [["Zr", "4c", 0, 0.0425, 0.25], ["Ta", "8f", 0, 0.3516, 0.0536], ["P", "4c", 0, 0.7556, 0.25]], "relaxed_in": "r²SCAN", "before_relaxation": {"source": "a calculated one from the Alexandria database", "space_group": "Cmcm", "cell": {"a": 3.546, "b": 9.971, "c": 7.983}, "sites": [["Zr", "4c", 0, 0.0429, 0.25], ["Ta", "8f", 0, 0.3524, 0.0538], ["P", "4c", 0, 0.7555, 0.25]]}}, "notes_on_the_results": {"notes": ["Through its 3 P, Zr shares edges with 2 Ta, and corners with 6 Zr (Zr–P–Zr 80 to 140°) and 14 Ta. Through its 3 P, Ta shares edges with 1 Zr and 3 Ta, and corners with 7 Zr and 9 Ta (Ta–P–Ta 88 to 136°).", "No lower state came from starting with parallel spins."]}, "run_times": {"relaxation_and_ground_state": ["The learned potential PET-MAD, first guess at the structure, which DFT may not use (8 atoms): 12 s on 4 vCPUs (AMD EPYC).", "r²SCAN single point, 5 runs (8 atoms): from 9 s (80 k-points, spin-polarised) to 17 s (600 k-points) on 4 vCPUs (AMD EPYC), summing to 64 s.", "r²SCAN relaxation (8 atoms, 288 k-points, 8 steps): 12 s on 16 vCPUs (AMD EPYC).", "r²SCAN single point with band energies (8 atoms, 324 k-points, bands at 286 k-points): 11 s on 16 vCPUs (AMD EPYC).", "r²SCAN single point with density of states (8 atoms, 144 k-points, 1,152-point k-mesh for the density of states): 17 s on 4 vCPUs (AMD EPYC).", "r²SCAN+SOC single point with density of states (8 atoms, 144 k-points, 1,152-point k-mesh for the density of states): 23 s on 16 vCPUs (AMD EPYC).", "Together these used 18 vCPU-minutes."]}}